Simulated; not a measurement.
{"fragment": "SiCH3", "formula": "SiCH3", "face": "θ-CuAl₂(001)", "about": "Part of a network of reactions for the thermal atomic layer deposition of CuAl2 on itself. The slab was cut from the crystal at rev-vdW-DF2's lattice (a = 6.044, c = 4.870 Å), and is 7.1 Å thick, with its lowest 55% of atoms held and Al outermost. In rev-vdW-DF2 it had the lowest surface energy of 29 endings of 9 low-index faces that aren't polar, each in its smallest cell, at chemical potentials midway between those of the film's equilibria with its two neighbouring solids. In rev-vdW-DF2's tests of this slab with Cl, CO and an adatom, a finer k-mesh than the energies' moved an energy of adsorption by up to 0.07 eV (5.8%), a wider cell (where the site was the same) by 0.02 eV (1.8%), and more held layers by 0.10 eV (8.0%), where the percentages are of those energies' mean size. The film is taken to be this form of the crystal, though it may grow in another, or be amorphous.", "method": "Plane-wave PAW DFT. rev-vdW-DF2 made the structures and vibrations, from starts that learned potentials proposed, and r²SCAN+rVV10, optB88-vdW and RPBE are single points on those structures. optB88-vdW is close kin to rev-vdW-DF2, so their agreement shows little, and RPBE has no dispersion, so it binds large fragments too weakly. A star marks what is adsorbed. Each fragment is alone in its cell on a clean face, where a film that grows is crowded and rough. Energies are electronic, with no zero-point energy unless they say so. The slab is Al64Cu24, with its lowest 48 atoms held, in a cell of 1.46 nm² by 25 Å, with a dipole correction. Its k-mesh is 3×3 for structures and 3×3 for energies, which are extrapolated from a Gaussian smearing of 0.2 eV. Each energy had a search for lower electronic states. rev-vdW-DF2's also tested for a magnet, and the other methods have spin only where it found one. Free molecules and solids were relaxed in rev-vdW-DF2 too, in cells and meshes of their own, and each method has one cutoff for them and the slab. Atoms count as bonded within 1.22 times the sum of their covalent radii plus 0.1 Å, and hollows of different stacking aren't told apart. Wavenumbers are with the slab held still, so by the reduced mass the stretch of a bond to one of its atoms is too low, by up to about half where that atom is much the lighter.", "search": "The learned potential PET-MAD relaxed 40 starts, which were made by docking it at random sites. It then tried 16 changes to the lowest. Another learned potential relaxed 96 more starts. DFT relaxed 3 of the proposed structures.", "known_errors": ["Against 9 binding energies of H, O and small molecules on Ru, Rh and Ir, derived from measurements, the mean absolute error was 0.33 eV (29% of the mean size) in rev-vdW-DF2, 0.49 (43%) in r²SCAN+rVV10, 0.33 (29%) in optB88-vdW and 0.29 (25%) in RPBE. In rev-vdW-DF2, all of them were too strong. RPBE's error is mostly that of NH₃ and two alkanes, which it binds too weakly or not at all. In rev-vdW-DF2, 7 differences between them of over 0.2 eV (0.61 on average) were 25% off, and 100% had the right sign. So rev-vdW-DF2 missed our pass mark (0.2 eV and 25%, with differences under 50% off and 85% right in sign). Trends between faces are barely tested. No measured case had a halogen, a precursor or a large ligand, or was on Mo or a compound.", "A random 75 early fragments were searched again, about three times as hard and from another seed. In rev-vdW-DF2 that found a state over 0.1 eV lower (3% of a mean formation energy) in 6 of them, by at most 0.8 eV. The larger ones among them had had about 50 to 65 starts on PET-MAD, where later ones have 112."], "formation_energy_eV": {"reaction": "CH4(g) + SiH4(g) → SiCH3* + 2.5 H2(g)", "rev-vdW-DF2": -0.09, "r²SCAN+rVV10": -0.03, "optB88-vdW": -0.11, "RPBE": 0.18, "range": "0.29 eV, 283% of their mean size (0.08 eV without RPBE)", "signs": "differ, but only by RPBE's"}, "in_rev-vdW-DF2": {"bonded": "Si to 3 Al", "bonds_to_the_slab_Å": {"Si5–Al(s)": [2.46, 2.46, 2.49]}, "own_bonds_Å": {"C1–H2": 1.1, "C1–H3": 1.1, "C1–H4": 1.1, "C1–Si5": 1.9}, "bader_charge_e": -1.36, "bader_charges_e": {"C1": -0.68, "H2": 0.02, "H3": 0.02, "H4": 0.02, "Si5": -0.73}, "work_function_eV": {"clean": 4.06, "with_it": 4.0}, "largest_move_of_a_slab_atom_Å": 0.51, "wavenumbers_cm-1": "80 91 120 227 233 244 665 742 747 1214 1402 1404 2944 3024 3025", "poses_and_their_eV_above_it_on_the_structures_mesh": [["Si to 3 Al", 0.0], ["Si to 4 Al", 0.27]], "structure_Å": "C1 0.00 0.00 3.70; H2 -0.94 -0.33 4.16; H3 0.30 0.95 4.17; H4 0.77 -0.75 3.91; Si5 -0.22 0.24 1.83; Al(s) -1.66 1.68 0.40; Al(s) -0.92 -1.52 0.27; Al(s) 1.54 0.94 0.27"}, "run_times": ["a search for a fragment's poses with the learned potential PET-MAD (93 atoms): 208 s on 16 vCPUs (AMD EPYC).", "relaxations with a learned potential, and not DFT (93 atoms): 16 s on one shared H100.", "rev-vdW-DF2 relaxation of a slab, 4 runs (88 to 93 atoms): 45 to 519 s each on 16 vCPUs (AMD EPYC).", "rev-vdW-DF2 single point on a slab, with a search for lower electronic states, 3 runs (88 to 93 atoms): 29 to 327 s each on 16 vCPUs (AMD EPYC).", "r²SCAN+rVV10 single point on a slab, with a search for lower electronic states, 2 runs (88 to 93 atoms): 112 to 186 s each on 16 vCPUs (AMD EPYC).", "optB88-vdW single point on a slab, with a search for lower electronic states, 2 runs (88 to 93 atoms): 32 to 75 s each on 16 vCPUs (AMD EPYC).", "RPBE single point on a slab, with a search for lower electronic states, 2 runs (88 to 93 atoms): 34 to 84 s each on 16 vCPUs (AMD EPYC).", "rev-vdW-DF2 force constants of an adsorbate by finite differences in the DFT code (93 atoms): 1,202 s on 16 vCPUs (AMD EPYC)."]}